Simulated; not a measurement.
{"material": "amorphous Ge₂₃Se₆₈Te₉", "nominal_atomic_percent": {"Ge": 23.0, "Se": 68.0, "Te": 9.0}, "how_its_cells_were_made": "A learned potential (a NEP) cooled 6 melts of about 100 atoms (starting temperature 1200 K) at 0.7 K/ps, under 0.3 GPa, and another, PET-MAD, annealed them. VASP, in r²SCAN+rVV10 without spin, then relaxed each glass's atoms and volume at 0 K. The melts were cooled under a load, which was chosen to bring six trial glasses near their measured densities. So fast a quench leaves more disorder than a real glass has, and the composition may really crystallise or unmix.", "cell": "Number 6 of 6. One cell's values scatter about the glass's.", "atoms_in_the_cell": {"Ge": 23, "Se": 68, "Te": 9}, "structure": {"method": "A learned potential's quench, last relaxed in r²SCAN+rVV10 by our DFT code.", "cubic_cell_side_angstrom": 14.632, "positions_angstrom": {"Ge": [[12.57, 0.95, 6.27], [5.14, 5.3, 10.37], [11.83, 9.73, 0.21], [11.95, 9.94, 11.32], [0.55, 12.05, 10.21], [14.24, 9.74, 2.09], [8.62, 4.44, 4.1], [8.04, 12.06, 8.4], [5.21, 3.38, 4.31], [3.75, 5.61, 2.04], [2.8, 8.67, 3.2], [10.42, 6.58, 6.51], [3.94, 1.54, 6.51], [13.38, 7.13, 6.54], [9.18, 8.25, 12.48], [2.17, 12.02, 3.33], [8.13, 9.59, 6.49], [2.15, 6.39, 8.76], [12.84, 1.6, 14.32], [9.76, 2.76, 1.16], [0.89, 4.17, 0.09], [12.87, 14.58, 9.14], [1.8, 0.77, 14.4]], "Se": [[4.58, 7.02, 0.37], [12.5, 7.69, 12.03], [9.24, 5.96, 2.4], [6.97, 0.1, 0.47], [9.89, 10.94, 7.36], [11.1, 4.67, 1.75], [11.96, 6.55, 8.34], [2.32, 11.32, 8.72], [3.18, 12.01, 12.87], [11.71, 7.87, 4.99], [4.38, 1.92, 8.84], [1.39, 5.43, 2.01], [6.19, 4.87, 12.38], [9.51, 0.75, 11.4], [5.37, 7.56, 9.58], [0.42, 8.76, 7.09], [3.35, 14.36, 12.91], [12.11, 10.78, 2.36], [13.69, 8.28, 0.31], [1.26, 11.23, 1.26], [8.13, 14.38, 7.78], [10.53, 6.42, 11.77], [3.1, 3.47, 5.41], [8.02, 12.62, 14.5], [2.44, 14.36, 6.54], [7.12, 11.66, 3.71], [13.09, 11.0, 9.48], [12.6, 2.17, 8.35], [0.96, 11.39, 12.47], [3.97, 6.85, 4.08], [2.76, 5.14, 10.68], [13.92, 2.92, 1.32], [3.06, 8.82, 0.81], [6.84, 7.78, 12.57], [7.84, 11.86, 10.79], [14.29, 1.44, 4.71], [9.7, 9.67, 10.6], [6.29, 10.76, 7.42], [2.52, 2.9, 13.61], [6.59, 5.16, 5.08], [0.49, 8.48, 3.86], [9.62, 8.88, 0.11], [12.13, 11.4, 13.18], [8.28, 7.33, 7.22], [9.81, 13.57, 5.37], [5.77, 9.96, 12.72], [4.09, 7.18, 7.63], [14.59, 5.25, 5.72], [8.26, 2.35, 2.97], [11.93, 2.82, 12.49], [5.96, 1.32, 5.22], [0.7, 8.21, 9.38], [2.15, 0.96, 2.12], [3.67, 10.51, 4.39], [11.0, 0.72, 0.93], [0.3, 12.28, 4.77], [0.42, 14.42, 10.06], [3.54, 13.28, 8.43], [7.88, 9.45, 4.13], [6.02, 13.36, 10.88], [10.18, 4.27, 5.91], [8.73, 3.44, 13.76], [12.74, 13.37, 7.1], [5.02, 3.62, 1.95], [14.58, 5.53, 13.04], [14.31, 14.5, 13.71], [10.5, 1.18, 5.09], [0.81, 4.64, 7.83]], "Te": [[14.06, 3.66, 11.41], [6.59, 2.01, 13.42], [6.18, 10.91, 0.38], [6.01, 3.82, 8.39], [9.1, 12.99, 2.92], [3.85, 13.79, 2.54], [13.54, 13.97, 3.48], [7.3, 0.82, 10.05], [10.95, 13.5, 10.55]]}}, "density": {"method": "The volume that VASP's r²SCAN+rVV10 gave after the learned potential's quench.", "known_error": "It was about 4% under the measured density in 32 chalcogenide glasses and films.", "g_per_cm3": 4.34}, "thermal_conductivity": {"method": "Calculated by the harmonic theory of Allen and Feldman, in r²SCAN+rVV10 without spin, by our plane-wave PAW DFT code. That relaxed the cell's atoms again at its volume, to 0.003 eV/Å, and found its force constants by perturbation theory, at 300 eV and Γ. They were interpolated to 4×4×4 wavevectors, with the long-ranged forces of the Born charges. A mode's diffusivity sums its couplings to the others by the heat flux, and we gave that sum's delta function a Gaussian's standard deviation of 0.37 meV, which is four spacings of the lower half of the modes. The modes have Bose–Einstein statistics, and the structure is frozen at every temperature. Anharmonicity, the long free paths of sound waves, any electrons' heat and a film's interfaces are left out.", "known_error": "It usually reads low, and it failed its check on changes. For about 35 chalcogenide glasses and films at room temperature, it gave a median of about 0.75 of the measured value, and 0.6 to 1.15 for eight in ten. Most bulk selenides read about 0.7, as did Ge₂Sb₂Te₅, the best-measured film, while one laboratory's films and two Te-rich glasses mostly read high. It followed the changes among bulk Ge–Ga–Se glasses, but among like tellurides it did worse than assuming none. Other temperatures are unchecked, and many such glasses soften or crystallise below 600 K.", "at_300_k_w_per_m_k": 0.135, "along_x_y_and_z_at_300_k_w_per_m_k": [0.142, 0.131, 0.131], "by_temperature_w_per_m_k": {"100 K": 0.122, "150 K": 0.129, "200 K": 0.132, "250 K": 0.134, "300 K": 0.135, "400 K": 0.136, "500 K": 0.136, "600 K": 0.136}}, "dielectric_response": {"method": "Perturbation theory in r²SCAN+rVV10 by our DFT code, on one shifted k-point, with the ions' part from the harmonic modes at Γ. One soft mode can dominate that part in a cell.", "known_error": "These weren't checked against measurements, and defect levels in a quenched cell's gap can inflate them. In 99 chalcogenide cells the electronic constant was a median 6% above that of a method in VASP, and the static one 9%. In this cell, the program warned that the k-points may be too few for this response.", "electronic_dielectric_constant": 7.56, "static_dielectric_constant": 12.0, "mean_born_charges_e": {"Ge": 2.39, "Se": -0.9, "Te": 0.72}}, "run_times": ["r²SCAN+rVV10 relaxation, perturbation theory with a field and Allen–Feldman sums in our DFT code (100 atoms): 1,136 s on 16 vCPUs (AMD EPYC)."]}